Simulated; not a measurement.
{"formula": "BaNiF4", "space_group": "Cmc2_1", "property": "permittivity and refractive index", "units": {}, "notes": ["The starting structure is a measured one from the Crystallography Open Database, with 12 atoms in the primitive cell.", "The ground states with a U are in r²SCAN+U (U = 2.4 eV on Ni) and PBE+U (U = 6.2 eV on Ni).", "Each ground state has the lowest of a few collinear magnetic orders, which needn't be the real crystal's.", "A method without structure_from relaxed the crystal itself. Its time sums all of its runs on this crystal, with any search of magnetic orders. A method with structure_from starts from that ground state, whose runs its time leaves out, and so does one with relaxed_again_from, which then relaxes the crystal by its own method. Runs on elements and free atoms, which many crystals share, are mostly left out too. Machines differ, so like runs' times can differ severalfold. K-points are counted before symmetry."], "calculated": {"the local density approximation": [{"method": "LDA", "program": "dft", "structure_from": "LDA", "calculation": "the dielectric response", "magnetic_order_of_its_ground_state": "antiferromagnetic", "qualified_as": {"refractive index": "of the electrons alone, at long wavelengths", "birefringence": "of the electrons alone, at long wavelengths; in size"}, "caution": "Some of these results are doubtful; see the notes after them.", "values": {"static permittivity": 11.4, "electronic permittivity": 4.05, "refractive index": 2.01, "birefringence": 0.491}, "details": {"static permittivity": "a mean over directions, with 10.2 along a, 14.2 along b and 9.71 along c of the calculated Cmc2_1 cell", "electronic permittivity": "a mean over directions, with 5.14 along a, 3.15 along b and 3.86 along c of the calculated Cmc2_1 cell", "refractive index": "a mean over directions, with 2.27 along a, 1.78 along b and 1.96 along c of the calculated Cmc2_1 cell"}, "vCPU_hours": 8.3, "longest_run": "LDA DFPT Γ-point phonons, permittivity and Born charges with their ground state (24 atoms, 72 k-points, 96-point k-mesh for the field's response in a reduced basis, spin-polarised): 31 min on 16 vCPUs (AMD EPYC)", "notes_on_the_results": {"notes": ["In LDA, whose gaps are usually too narrow, the least direct gap is only 1.03 eV, so the index and the figures that follow from it may be too large."]}}], "GGAs": [{"method": "BLYP", "program": "dft", "structure_from": "BLYP", "calculation": "the dielectric response", "magnetic_order_of_its_ground_state": "antiferromagnetic", "qualified_as": {"refractive index": "of the electrons alone, at long wavelengths", "birefringence": "of the electrons alone, at long wavelengths; in size"}, "values": {"static permittivity": 12.8, "electronic permittivity": 2.92, "refractive index": 1.71, "birefringence": 0.203}, "details": {"static permittivity": "a mean over directions, with 9.97 along a, 19.3 along b and 9.3 along c of the calculated Cmc2_1 cell", "electronic permittivity": "a mean over directions, with 3.32 along a, 2.62 along b and 2.83 along c of the calculated Cmc2_1 cell", "refractive index": "a mean over directions, with 1.82 along a, 1.62 along b and 1.68 along c of the calculated Cmc2_1 cell"}, "vCPU_hours": 15, "longest_run": "BLYP DFPT Γ-point phonons, permittivity and Born charges with their ground state (24 atoms, 48 k-points, 64-point k-mesh for the field's response in a reduced basis, spin-polarised): 55 min on 16 vCPUs (AMD EPYC)"}, {"method": "PBE", "program": "dft", "structure_from": "PBE", "calculation": "the dielectric response", "magnetic_order_of_its_ground_state": "antiferromagnetic", "qualified_as": {"refractive index": "of the electrons alone, at long wavelengths", "birefringence": "of the electrons alone, at long wavelengths; in size"}, "values": {"static permittivity": 12.8, "electronic permittivity": 3.0, "refractive index": 1.73, "birefringence": 0.204}, "details": {"static permittivity": "a mean over directions, with 9.88 along a, 19.2 along b and 9.35 along c of the calculated Cmc2_1 cell", "electronic permittivity": "a mean over directions, with 3.4 along a, 2.69 along b and 2.91 along c of the calculated Cmc2_1 cell", "refractive index": "a mean over directions, with 1.84 along a, 1.64 along b and 1.71 along c of the calculated Cmc2_1 cell"}, "vCPU_hours": 18, "longest_run": "PBE DFPT Γ-point phonons, permittivity and Born charges with their ground state (24 atoms, 48 k-points, 64-point k-mesh for the field's response in a reduced basis, spin-polarised): 67 min on 16 vCPUs (AMD EPYC)"}, {"method": "PBEsol", "program": "dft", "structure_from": "PBEsol", "calculation": "the dielectric response", "magnetic_order_of_its_ground_state": "antiferromagnetic", "qualified_as": {"refractive index": "of the electrons alone, at long wavelengths", "birefringence": "of the electrons alone, at long wavelengths; in size"}, "caution": "Some of these results are doubtful; see the notes after them.", "values": {"static permittivity": 12.4, "electronic permittivity": 3.32, "refractive index": 1.82, "birefringence": 0.281}, "details": {"static permittivity": "a mean over directions, with 9.57 along a, 18.3 along b and 9.17 along c of the calculated Cmc2_1 cell", "electronic permittivity": "a mean over directions, with 3.9 along a, 2.87 along b and 3.19 along c of the calculated Cmc2_1 cell", "refractive index": "a mean over directions, with 1.97 along a, 1.69 along b and 1.78 along c of the calculated Cmc2_1 cell"}, "vCPU_hours": 17, "longest_run": "PBEsol DFPT Γ-point phonons, permittivity and Born charges with their ground state (24 atoms, 72 k-points, 288-point k-mesh for the field's response in a reduced basis, spin-polarised): 65 min on 16 vCPUs (Intel Xeon)", "notes_on_the_results": {"notes": ["In PBEsol, whose gaps are usually too narrow, the least direct gap is only 1.40 eV, so the index and the figures that follow from it may be too large."]}}, {"method": "revPBE", "program": "dft", "structure_from": "revPBE", "calculation": "the dielectric response", "magnetic_order_of_its_ground_state": "antiferromagnetic", "qualified_as": {"refractive index": "of the electrons alone, at long wavelengths", "birefringence": "of the electrons alone, at long wavelengths; in size"}, "values": {"static permittivity": 13.6, "electronic permittivity": 2.86, "refractive index": 1.69, "birefringence": 0.181}, "details": {"static permittivity": "a mean over directions, with 10.9 along a, 20.1 along b and 9.91 along c of the calculated Cmc2_1 cell", "electronic permittivity": "a mean over directions, with 3.2 along a, 2.59 along b and 2.8 along c of the calculated Cmc2_1 cell", "refractive index": "a mean over directions, with 1.79 along a, 1.61 along b and 1.67 along c of the calculated Cmc2_1 cell"}, "vCPU_hours": 13, "longest_run": "revPBE DFPT Γ-point phonons, permittivity and Born charges with their ground state (24 atoms, 40 k-points, 160-point k-mesh for the field's response in a reduced basis, spin-polarised): 50 min on 16 vCPUs (AMD EPYC)"}, {"method": "RPBE", "program": "dft", "structure_from": "RPBE", "calculation": "the dielectric response", "magnetic_order_of_its_ground_state": "antiferromagnetic", "qualified_as": {"refractive index": "of the electrons alone, at long wavelengths", "birefringence": "of the electrons alone, at long wavelengths; in size"}, "values": {"static permittivity": 13.7, "electronic permittivity": 2.82, "refractive index": 1.68, "birefringence": 0.172}, "details": {"static permittivity": "a mean over directions, with 11.3 along a, 19.8 along b and 10.2 along c of the calculated Cmc2_1 cell", "electronic permittivity": "a mean over directions, with 3.14 along a, 2.56 along b and 2.76 along c of the calculated Cmc2_1 cell", "refractive index": "a mean over directions, with 1.77 along a, 1.6 along b and 1.66 along c of the calculated Cmc2_1 cell"}, "vCPU_hours": 33, "longest_run": "RPBE DFPT Γ-point phonons, permittivity and Born charges with their ground state (24 atoms, 40 k-points, 160-point k-mesh for the field's response in a reduced basis, spin-polarised): 2.0 h on 16 vCPUs (Intel Xeon)"}], "GGAs with dispersion forces": [{"method": "PBE+D3", "program": "dft", "structure_from": "PBE+D3", "calculation": "the dielectric response", "magnetic_order_of_its_ground_state": "antiferromagnetic", "qualified_as": {"refractive index": "of the electrons alone, at long wavelengths", "birefringence": "of the electrons alone, at long wavelengths; in size"}, "values": {"static permittivity": 11.9, "electronic permittivity": 3.05, "refractive index": 1.75, "birefringence": 0.207}, "details": {"static permittivity": "a mean over directions, with 9.58 along a, 17.1 along b and 9.2 along c of the calculated Cmc2_1 cell", "electronic permittivity": "a mean over directions, with 3.45 along a, 2.73 along b and 2.96 along c of the calculated Cmc2_1 cell", "refractive index": "a mean over directions, with 1.86 along a, 1.65 along b and 1.72 along c of the calculated Cmc2_1 cell"}, "vCPU_hours": 13, "longest_run": "PBE+D3 DFPT Γ-point phonons, permittivity and Born charges with their ground state (24 atoms, 48 k-points, 64-point k-mesh for the field's response in a reduced basis, spin-polarised): 50 min on 16 vCPUs (AMD EPYC)"}, {"method": "revPBE+D3", "program": "dft", "structure_from": "revPBE+D3", "calculation": "the dielectric response", "magnetic_order_of_its_ground_state": "antiferromagnetic", "qualified_as": {"refractive index": "of the electrons alone, at long wavelengths", "birefringence": "of the electrons alone, at long wavelengths; in size"}, "values": {"static permittivity": 12.3, "electronic permittivity": 2.93, "refractive index": 1.71, "birefringence": 0.185}, "details": {"static permittivity": "a mean over directions, with 10 along a, 17.3 along b and 9.49 along c of the calculated Cmc2_1 cell", "electronic permittivity": "a mean over directions, with 3.29 along a, 2.65 along b and 2.86 along c of the calculated Cmc2_1 cell", "refractive index": "a mean over directions, with 1.81 along a, 1.63 along b and 1.69 along c of the calculated Cmc2_1 cell"}, "vCPU_hours": 21, "longest_run": "revPBE+D3 DFPT Γ-point phonons, permittivity and Born charges with their ground state (24 atoms, 48 k-points, 64-point k-mesh for the field's response in a reduced basis, spin-polarised): 78 min on 16 vCPUs (Intel Xeon)"}], "meta-GGAs": [{"method": "r²SCAN+D3, with HSE06's ε∞", "program": "dft", "structure_from": "r²SCAN+D3", "calculation": "the dielectric response", "magnetic_order_of_its_ground_state": "antiferromagnetic", "values": {"static permittivity": 9.69}, "details": {"static permittivity": "a mean over directions, with 7.72 along a, 13.2 along b and 8.09 along c of the calculated Cmc2_1 cell"}, "vCPU_hours": 49, "longest_run": "r²SCAN+D3 finite-difference Γ-point phonons with their ground state (24 atoms, 24 k-points, spin-polarised): 88 min on 16 vCPUs (Intel Xeon)", "time_is_shared_with": ["HSE06"]}, {"method": "r²SCAN+D4, with HSE06's ε∞", "program": "dft", "structure_from": "r²SCAN+D4", "calculation": "the dielectric response", "magnetic_order_of_its_ground_state": "antiferromagnetic", "values": {"static permittivity": 9.83}, "details": {"static permittivity": "a mean over directions, with 7.74 along a, 13.7 along b and 8.08 along c of the calculated Cmc2_1 cell"}, "vCPU_hours": 40, "longest_run": "r²SCAN+D4 finite-difference Γ-point phonons with their ground state (24 atoms, 24 k-points, spin-polarised): 63 min on 16 vCPUs (Intel Xeon)", "time_is_shared_with": ["HSE06"]}, {"method": "r²SCAN+rVV10, with HSE06's ε∞", "program": "dft", "structure_from": "r²SCAN+rVV10", "calculation": "the dielectric response", "magnetic_order_of_its_ground_state": "antiferromagnetic", "values": {"static permittivity": 9.34}, "details": {"static permittivity": "a mean over directions, with 7.72 along a, 12.2 along b and 8.14 along c of the calculated Cmc2_1 cell"}, "vCPU_hours": 51, "longest_run": "r²SCAN+rVV10 finite-difference Γ-point phonons with their ground state (24 atoms, 24 k-points, spin-polarised): 98 min on 16 vCPUs (AMD EPYC)", "time_is_shared_with": ["HSE06"]}, {"method": "r²SCAN, with HSE06's ε∞", "program": "dft", "structure_from": "r²SCAN", "calculation": "the dielectric response", "magnetic_order_of_its_ground_state": "antiferromagnetic", "values": {"static permittivity": 10.1}, "details": {"static permittivity": "a mean over directions, with 7.79 along a, 14.3 along b and 8.1 along c of the calculated Cmc2_1 cell"}, "vCPU_hours": 36, "longest_run": "r²SCAN finite-difference Γ-point phonons with their ground state (24 atoms, 24 k-points, spin-polarised): 52 min on 16 vCPUs (Intel Xeon)", "time_is_shared_with": ["HSE06"]}], "functionals with a Hubbard U": [{"method": "PBE+U", "program": "dft", "structure_from": "PBE+U", "calculation": "the dielectric response", "magnetic_order_of_its_ground_state": "antiferromagnetic", "qualified_as": {"refractive index": "of the electrons alone, at long wavelengths", "birefringence": "of the electrons alone, at long wavelengths; in size"}, "values": {"static permittivity": 11.8, "electronic permittivity": 2.5, "refractive index": 1.58, "birefringence": 0.0461}, "details": {"static permittivity": "a mean over directions, with 8.92 along a, 17.5 along b and 9.05 along c of the calculated Cmc2_1 cell", "electronic permittivity": "a mean over directions, with 2.56 along a, 2.42 along b and 2.51 along c of the calculated Cmc2_1 cell", "refractive index": "a mean over directions, with 1.6 along a, 1.55 along b and 1.58 along c of the calculated Cmc2_1 cell"}, "vCPU_hours": 8.1, "longest_run": "PBE+U DFPT Γ-point phonons, permittivity and Born charges with their ground state (24 atoms, 24 k-points, spin-polarised): 30 min on 16 vCPUs (AMD EPYC)"}, {"method": "r²SCAN+U, with HSE06's ε∞", "program": "dft", "structure_from": "r²SCAN+U", "calculation": "the dielectric response", "magnetic_order_of_its_ground_state": "antiferromagnetic", "values": {"static permittivity": 9.93}, "details": {"static permittivity": "a mean over directions, with 7.72 along a, 14.1 along b and 8.03 along c of the calculated Cmc2_1 cell"}, "vCPU_hours": 44, "longest_run": "r²SCAN+U finite-difference Γ-point phonons with their ground state (24 atoms, 24 k-points, spin-polarised): 71 min on 16 vCPUs (Intel Xeon)", "time_is_shared_with": ["HSE06"]}], "hybrid functionals": [{"method": "HSE06", "program": "dft", "structure_from": "r²SCAN+U", "calculation": "the dielectric response", "magnetic_order_of_its_ground_state": "antiferromagnetic", "qualified_as": {"electronic permittivity": "on the structure from r²SCAN+U", "refractive index": "on the structure from r²SCAN+U, of the electrons alone, at long wavelengths", "birefringence": "on the structure from r²SCAN+U, of the electrons alone, at long wavelengths; in size"}, "values": {"electronic permittivity": 2.39, "refractive index": 1.55, "birefringence": 0.0396}, "details": {"electronic permittivity": "a mean over directions, with 2.44 along a, 2.32 along b and 2.4 along c of the calculated Cmc2_1 cell", "refractive index": "a mean over directions, with 1.56 along a, 1.52 along b and 1.55 along c of the calculated Cmc2_1 cell"}, "vCPU_hours": 3.5, "longest_run": "HSE06 DFPT permittivity and Born charges with their ground state (24 atoms, 8 k-points, spin-polarised): 13 min on 16 vCPUs (AMD EPYC)", "time_is_shared_with": ["r²SCAN+U, with HSE06's ε∞"]}, {"method": "HSE06", "program": "dft", "structure_from": "r²SCAN", "calculation": "the dielectric response", "magnetic_order_of_its_ground_state": "antiferromagnetic", "qualified_as": {"electronic permittivity": "on the structure from r²SCAN", "refractive index": "on the structure from r²SCAN, of the electrons alone, at long wavelengths", "birefringence": "on the structure from r²SCAN, of the electrons alone, at long wavelengths; in size"}, "values": {"electronic permittivity": 2.4, "refractive index": 1.55, "birefringence": 0.0402}, "details": {"electronic permittivity": "a mean over directions, with 2.45 along a, 2.33 along b and 2.41 along c of the calculated Cmc2_1 cell", "refractive index": "a mean over directions, with 1.57 along a, 1.53 along b and 1.55 along c of the calculated Cmc2_1 cell"}, "vCPU_hours": 5.0, "longest_run": "HSE06 DFPT permittivity and Born charges with their ground state (24 atoms, 8 k-points, spin-polarised): 18 min on 16 vCPUs (Intel Xeon)", "time_is_shared_with": ["r²SCAN, with HSE06's ε∞"]}, {"method": "HSE06", "program": "dft", "structure_from": "r²SCAN+rVV10", "calculation": "the dielectric response", "magnetic_order_of_its_ground_state": "antiferromagnetic", "qualified_as": {"electronic permittivity": "on the structure from r²SCAN+rVV10", "refractive index": "on the structure from r²SCAN+rVV10, of the electrons alone, at long wavelengths", "birefringence": "on the structure from r²SCAN+rVV10, of the electrons alone, at long wavelengths; in size"}, "values": {"electronic permittivity": 2.43, "refractive index": 1.56, "birefringence": 0.0386}, "details": {"electronic permittivity": "a mean over directions, with 2.48 along a, 2.36 along b and 2.44 along c of the calculated Cmc2_1 cell", "refractive index": "a mean over directions, with 1.57 along a, 1.54 along b and 1.56 along c of the calculated Cmc2_1 cell"}, "vCPU_hours": 5.2, "longest_run": "HSE06 DFPT permittivity and Born charges with their ground state (24 atoms, 8 k-points, spin-polarised): 19 min on 16 vCPUs (Intel Xeon)", "time_is_shared_with": ["r²SCAN+rVV10, with HSE06's ε∞"]}, {"method": "HSE06", "program": "dft", "structure_from": "r²SCAN+D3", "calculation": "the dielectric response", "magnetic_order_of_its_ground_state": "antiferromagnetic", "qualified_as": {"electronic permittivity": "on the structure from r²SCAN+D3", "refractive index": "on the structure from r²SCAN+D3, of the electrons alone, at long wavelengths", "birefringence": "on the structure from r²SCAN+D3, of the electrons alone, at long wavelengths; in size"}, "values": {"electronic permittivity": 2.41, "refractive index": 1.55, "birefringence": 0.0396}, "details": {"electronic permittivity": "a mean over directions, with 2.46 along a, 2.34 along b and 2.43 along c of the calculated Cmc2_1 cell", "refractive index": "a mean over directions, with 1.57 along a, 1.53 along b and 1.56 along c of the calculated Cmc2_1 cell"}, "vCPU_hours": 7.8, "longest_run": "HSE06 DFPT permittivity and Born charges with their ground state (24 atoms, 8 k-points, spin-polarised): 29 min on 16 vCPUs (Intel Xeon)", "time_is_shared_with": ["r²SCAN+D3, with HSE06's ε∞"]}, {"method": "HSE06", "program": "dft", "structure_from": "r²SCAN+D4", "calculation": "the dielectric response", "magnetic_order_of_its_ground_state": "antiferromagnetic", "qualified_as": {"electronic permittivity": "on the structure from r²SCAN+D4", "refractive index": "on the structure from r²SCAN+D4, of the electrons alone, at long wavelengths", "birefringence": "on the structure from r²SCAN+D4, of the electrons alone, at long wavelengths; in size"}, "values": {"electronic permittivity": 2.4, "refractive index": 1.55, "birefringence": 0.0399}, "details": {"electronic permittivity": "a mean over directions, with 2.46 along a, 2.34 along b and 2.42 along c of the calculated Cmc2_1 cell", "refractive index": "a mean over directions, with 1.57 along a, 1.53 along b and 1.56 along c of the calculated Cmc2_1 cell"}, "vCPU_hours": 3.9, "longest_run": "HSE06 DFPT permittivity and Born charges with their ground state (24 atoms, 8 k-points, spin-polarised): 13 min on 16 vCPUs (AMD EPYC)", "time_is_shared_with": ["r²SCAN+D4, with HSE06's ε∞"]}]}, "without_a_value": [{"methods": ["the dielectric response, on HSE06", "the dielectric response, on HSE06+D3", "the dielectric response, on HSEsol", "the dielectric response, on PBE0", "the dielectric response, on B3LYP"], "why": "It ran, and gave no value of this that we count. Its report says: This tool's values are printed only as calculated, and are too unsure to count as results. It has a soft vibration that may be polar, which may need a finer k-mesh than is used for a cell of this size."}, {"methods": ["the dielectric response, on r²SCANh"], "why": "It ran, and gave no value of this that we count. Its report says: A magnet's response isn't set up here in r²SCANh."}, {"methods": ["the dielectric response, on r²SCAN0"], "why": "It ran, and gave no value of this that we count. Its report says: A magnet's response isn't set up here in r²SCAN0."}]}